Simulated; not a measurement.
{"formula": "Mg2CdZnS4", "space_group": "I-42m", "property": "vacancy", "of": {"defect": "Cd vacancy", "charge": 0}, "method": {"name": "r²SCAN supercell, relaxed in a fixed cell", "program": "dft", "known_error": "In 25 pure metals the vacancy's energy was 0.3 eV from the measured one on average and up to 1.1 eV off, and five vacancies other than O's in compounds with a gap were 0.2 to 1.1 eV too low; no alloy or metallic compound was checked, and of magnetic compounds only two oxides, whose O vacancies were 0.3 and 0.9 eV too high."}, "notes": ["It is in a supercell of 64 atoms that repeats every 11.3 Å.", "In the compound the chemical potential of Cd is at most its element's, and wherever it is lower, the vacancy costs less by as much.", "Only the neutral defect was calculated, though in a crystal with a gap a charged one may cost less.", "The remaining notes are on the crystal's structure and ground state.", "The gap in r²SCAN is typically 20 to 30% too narrow, by our tests."], "caution": "Some of these results are doubtful; see the notes after them.", "values": {"formation_energy_with_its_atom_put_in_its_element_eV": 4.72, "element_as": "hcp Cd (space group P6_3/mmc)", "change_of_net_moment_muB": 0.0}, "structure": {"cell": {"a": 5.669, "c": 11.184}, "sites": [["Mg", "4d", 0, 0.5, 0.25], ["Cd", "2a", 0, 0, 0], ["Zn", "2b", 0, 0, 0.5], ["S", "8i", 0.2348, 0.2348, 0.3748]], "relaxed_in": "r²SCAN", "starting_structure": "a calculated one from the Alexandria database"}, "ground_state": {"method": "r²SCAN", "program": "dft", "energy_above_hull_meV_per_atom": 22, "magnetic_order": "none"}, "notes_on_the_results": {"notes": ["With no atom moved, it would take 5.20 eV in a run without spin, and perhaps far less with spin.", "Relaxing moves the nearest atoms: 4 S by 0.05 to 0.69 Å inwards. The distances that shorten by 0.4 Å or more, to under 3.6 Å, are 1 S–S from 4.25 to 2.13 Å and 2 Cd–Zn from 4.01 to 3.58 Å.", "The crystal's gap in r²SCAN is 2.91 eV, and the vacancy leaves 6.0 electrons in it, about 0.4 eV above the valence band.", "A learned potential (PET-OMat) gave DFT its first guess, and found no other low minimum by pushing the atoms around this vacancy. Two further starting structures for DFT had a new bond between two of the vacancy's anions. One of those gave the lowest form. Also relaxed: the same site from its first guess, 0.14 eV higher (its largest move is S's 0.05 Å); the same site from a starting structure with bonded anions, 0.25 eV higher (its largest move is S's 1.00 Å, its shortest new contact is S–S at 2.14 Å and its highest filled level lies about 0.5 eV above the valence band)."]}, "run_times": {"this_property": ["The learned potential PET-OMat, relaxations of a supercell with a vacancy (63 atoms, 1 defect position): 29 s on 16 vCPUs (AMD EPYC).", "r²SCAN relaxation in a fixed cell, 5 runs (9 k-points): from 25 s (63 atoms, 5 steps) to 43 s (63 atoms, 7 steps) on 16 vCPUs (AMD EPYC), summing to 3.0 min.", "r²SCAN single point, 11 runs (63 atoms): from 18 s to 38 s (both of those: 9 k-points, spin-polarised) on 16 vCPUs (AMD EPYC), summing to 5.6 min.", "r²SCAN single point, 3 runs: from 6 s (8 atoms, 72 k-points) to 34 s (63 atoms, 9 k-points) on 4 vCPUs (AMD EPYC), summing to 48 s.", "Together these used 2.5 vCPU-hours.", "Its runs, timed or not, include those on the perfect crystal, but not any shared ones behind its element's energy."]}}